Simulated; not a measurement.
{"formula": "CuGaTe2", "space_group": "R3m", "property": "band gap", "method": {"name": "HSE06, without phonons or spin–orbit coupling, but for the values that name the coupling", "program": "dft", "known_error": "In our tests HSE06 closed several narrow gaps, of up to 0.3 eV, and an optical one of 0.75 eV. A zero can also be false where the real crystal has a lower symmetry."}, "notes": ["The calculation keeps the crystal's symmetry, so it could miss a gap that needs orbitals or charges to order, or atoms to pair.", "The remaining notes are on the crystal's structure and ground state.", "r²SCAN+rVV10 puts Cu's and Ag's filled d levels too high, so such a compound's gap is typically 0.6 to 1.1 eV too narrow, and can close."], "structure": {"cell": {"a": 4.258, "c": 20.685}, "sites": [["Cu", "3a", 0, 0, 0], ["Ga", "3a", 0, 0, 0.4849], ["Te", "3a", 0, 0, 0.3617], ["Te", "3a", 0, 0, 0.8743]], "relaxed_in": "r²SCAN+rVV10", "starting_structure": "a calculated one from the Materials Project"}, "values": {"band_gap_eV": 0.0, "band_gap_with_spin_orbit_eV": 0.0}, "measured": ["Measured on CuGaTe2 (chalcopyrite, I-42d): band gap 1.24 eV (direct).", "Measured on CuGaTe2 (phase not stated): band gap 1.23 eV (298 K, direct)."], "ground_state": {"method": "r²SCAN+rVV10", "program": "dft", "energy_above_hull_meV_per_atom": 61, "band_gap_eV": 0.0, "band_gap_with_spin_orbit_eV": 0.0, "magnetic_order": "none"}, "notes_on_the_results": {"notes": ["The bands touch, cross or nearly do, so any gap is under 0.05 eV.", "The band edges aren't followed once the gap has closed, so how far the bands overlap or have crossed is unknown.", "When HSE06 is made self-consistent with spin–orbit coupling, any gap is still under 0.05 eV.", "The remaining notes are on the crystal's structure and ground state.", "The crystal lies 61 meV per atom above another structure of this formula, a measured one (COD 1542204) in space group I-42d."]}, "run_times": {"this_property": ["HSE06 single point with band energies (4 atoms, 196 k-points, bands at 6 k-points): 76 s on 16 vCPUs (AMD EPYC).", "HSE06 single point (4 atoms, 196 k-points): 35 s on 16 vCPUs (AMD EPYC).", "HSE06+SOC single point with band energies (4 atoms, 196 k-points, bands at 3 k-points): 5.5 min on 16 vCPUs (AMD EPYC).", "Together these used 2.0 vCPU-hours."]}}